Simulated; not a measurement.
{"material": "amorphous SiO₂/largely crystalline HfO₂ with an oxide layer of 50% Al and 50% Ca, at 3.6×10¹⁴ cations/cm²", "family": "thinner and thicker dipole layers between amorphous silica and largely crystalline hafnia", "design": {"dopant": "Al", "codopant": "Ca", "share": 50, "cations": 4}, "added_cations_1e14_per_cm2": {"Al": 1.81, "Ca": 1.81}, "method": "Learned potentials made this structure. NEP89 quenched the two films, and PET-MAD relaxed them, and then, with every mass set to 25 u, melted the middle of the stack at 5000 K, held it at 3200 K for 4.5 ps, cooled it to 1400 K in 9 ps and then to 100 K, and relaxed it. r²SCAN at 500 eV (PAW, Γ point, dipole correction) then relaxed it for up to 12 steps, towards 0.12 eV/Å. Atoms tagged 0 stayed where the potentials put them, and those tagged 2 moved as one body. The undoped stacks' and crystalline oxides' values were calculated beforehand in the DFT code, with the same PAW files. A threshold shift is the vacuum step of a blank, which is the same stack with a layer of HfO₂, less this stack's. The blank's layer has as many cations as this one. What HSE06 adds to the blank is taken from a blank with eight. No cell was tested for whether bonds still join the silica to the hafnia.", "check_against_measurements": "At this dose the method failed its check. With La, Al and Y, mean shifts from the blank were 0.165 V off, where predicting no shift gives 0.166, though the three came out in the measured order. From the stack with no layer, which wasn't the check's zero, they were 0.05 V off. The measured values were interpolated or scaled from other doses, and the other elements and quantities are unchecked at this one. Measured with Al alone, in other stacks: +40 mV for each 10¹⁴/cm² (Suarez-Segovia et al., IEEE Electron Device Letters), and +0.12 V for 0.56 nm of its oxide (Zheng et al., IEEE Transactions on Electron Devices, 2022). No measured shift was compared for Ca.", "limits": "There is no silicon channel, gate metal or fixed charge, and the layer was put at the interface by hand. The potentials have no explicit long-range electrostatics. PET-MAD's energies favour large dipoles more than r²SCAN's do, so it probably exaggerates differences between layers. The slab's free faces can set its gap. The melt's height is fixed by an assumed volume for each oxide, which the added thickness mostly repeats.", "note": "This is one small glass. Its step scatters from glass to glass by 0.6 to 1.2 V, depending on the layer, so only the mean of many is a prediction. A state's shares are as the DFT code divides it among the atoms, and another division would give other shares.", "zero_of_the_shifts": "The blank only adds HfO₂ to HfO₂, which should shift nothing, yet its vacuum step lies 0.21 ± 0.05 V from that of the stack with no layer, for an unknown cause. So the zero of these shifts is unsure by about that much, and those from the blank were mostly more negative than the measured ones.", "threshold_shift_of_all_cells_V": {"mean": -0.305, "standard_error": 0.076, "cells": 128, "mean_from_the_stack_with_no_layer": -0.091}, "r2SCAN": {"vacuum_step_hafnia_less_silica_eV": -0.762, "slab_gap_eV": 4.489, "highest_filled_state_shares": {"Si": 0.0, "O": 0.95, "Hf": 0.04, "Ca": 0.0, "Al": 0.0}, "lowest_empty_state_shares": {"Si": 0.04, "O": 0.57, "Hf": 0.3, "Ca": 0.08, "Al": 0.01}, "threshold_shift_V": -0.25, "largest_force_left_eV_per_angstrom": 0.038, "dopants": {"Al": {"effective_coordination_number": 4.48, "oxygen_bond_angstrom": 1.822, "share_of_its_oxygens_on_Si": 0.38, "share_of_its_oxygens_on_Hf": 0.75}, "Ca": {"effective_coordination_number": 3.17, "oxygen_bond_angstrom": 2.256, "share_of_its_oxygens_on_Si": 0.57, "share_of_its_oxygens_on_Hf": 0.43}}, "Si_O_Si_bridges": 45, "oxygens_on_one_Si": 6, "O_O_bonds": 0}, "structure_from_the_learned_potentials": {"cell_angstrom": [10.5, 10.5, 27.0], "elements": "Si O Si Si Si O O O O Si O O Si O O O O O Si O O Si O O Si Si O Si O Si O O O O Si O O Si O Si O O O Si Si O Si Si Si O Si O O O Si O O O O O O O O Si O O O O O Si O O Hf O Hf O O O O O O Hf O O O Hf Hf O Hf O O Hf Hf Hf O O Hf O Hf O O Hf Hf Hf O Hf O O O Hf O O Hf Hf Hf O O O O O O Hf O O Hf O O O O O O O O O O Hf O O Hf Hf O O O O Ca O O O O O Ca Al Al", "tags": "000010011100010000011100110110011101101110000110110000111001101111001000221212122212212122222111211121122122221122122121122111222221111112111111111111111", "positions_angstrom": [[8.664, 9.329, 6.028], [10.185, 8.838, 5.967], [7.684, 6.596, 5.881], [7.259, 2.282, 8.307], [7.811, 8.685, 11.432], [2.057, 10.131, 5.949], [5.978, 1.662, 7.513], [2.538, 5.632, 11.278], [4.014, 7.771, 11.705], [2.799, 2.389, 8.861], [9.453, 3.037, 5.034], [3.985, 9.291, 7.424], [4.941, 5.082, 6.054], [10.245, 1.291, 10.836], [10.035, 4.465, 7.283], [1.264, 8.725, 8.013], [8.048, 9.364, 7.548], [1.68, 3.224, 8.08], [7.469, 8.053, 8.348], [4.138, 10.327, 12.529], [3.214, 7.713, 9.269], [3.335, 1.123, 13.125], [6.226, 5.941, 5.538], [8.746, 0.332, 5.418], [5.207, 4.433, 9.028], [4.061, 6.147, 11.478], [8.416, 2.32, 7.192], [8.591, 1.218, 11.036], [4.12, 3.251, 9.178], [5.539, 1.998, 5.967], [4.389, 0.881, 5.697], [10.433, 7.914, 13.878], [0.835, 7.448, 10.332], [7.846, 1.41, 9.565], [3.386, 0.126, 6.738], [2.24, 1.947, 10.293], [0.52, 4.934, 9.734], [2.026, 5.938, 5.902], [8.562, 10.123, 11.585], [4.795, 9.185, 11.575], [6.687, 3.712, 8.948], [6.88, 1.986, 5.045], [7.811, 8.13, 5.28], [4.512, 8.522, 8.725], [0.859, 4.606, 8.197], [7.956, 2.197, 12.11], [1.288, 0.832, 10.948], [1.22, 8.806, 6.391], [0.979, 5.943, 10.926], [5.035, 5.468, 10.296], [9.922, 4.499, 5.654], [8.8, 5.603, 5.259], [1.813, 5.718, 7.502], [5.887, 7.891, 8.207], [9.588, 6.734, 13.207], [8.441, 7.506, 12.3], [6.008, 4.885, 14.859], [4.932, 5.23, 7.658], [3.539, 5.602, 5.436], [1.668, 9.87, 10.327], [1.796, 0.899, 12.51], [0.9, 5.006, 5.138], [4.831, 9.548, 9.98], [1.752, 8.462, 9.502], [7.856, 8.173, 9.891], [6.322, 8.939, 12.015], [4.967, 3.49, 5.743], [1.839, 7.519, 5.648], [2.893, 1.416, 14.683], [8.409, 1.913, 5.62], [7.998, 6.759, 7.496], [3.024, 1.074, 7.982], [6.335, 5.029, 20.44], [7.447, 3.279, 20.15], [4.692, 10.135, 17.864], [10.168, 10.277, 19.952], [0.899, 8.547, 18.226], [7.778, 1.53, 21.964], [3.734, 6.936, 15.802], [4.969, 1.527, 21.916], [10.167, 3.272, 19.948], [3.671, 10.276, 21.539], [8.807, 5.2, 17.672], [2.199, 10.276, 20.147], [7.449, 10.282, 20.15], [2.237, 8.361, 16.635], [1.084, 1.526, 20.429], [5.994, 4.908, 18.25], [1.085, 8.527, 20.431], [2.527, 8.528, 21.961], [2.526, 1.529, 21.955], [8.923, 3.277, 21.537], [1.085, 5.025, 20.43], [9.766, 3.399, 17.743], [6.102, 8.511, 18.346], [8.812, 1.549, 17.96], [6.336, 8.531, 20.438], [0.01, 5.811, 12.191], [10.031, 6.844, 17.785], [1.048, 6.678, 16.361], [4.919, 10.28, 19.956], [4.893, 6.647, 17.77], [1.998, 4.842, 16.511], [8.922, 10.279, 21.538], [7.78, 5.028, 21.966], [2.16, 1.269, 16.711], [10.221, 1.528, 21.908], [4.97, 5.028, 21.914], [2.198, 6.777, 20.148], [6.333, 1.53, 20.439], [8.836, 8.666, 18.212], [0.789, 10.152, 16.172], [3.672, 6.776, 21.54], [3.669, 3.277, 21.539], [9.968, 10.334, 17.795], [10.166, 6.776, 19.948], [4.969, 8.526, 21.911], [3.606, 1.344, 18.175], [2.526, 5.026, 21.96], [8.754, 5.629, 14.095], [6.148, 1.624, 18.3], [8.925, 6.777, 21.539], [7.779, 8.533, 21.965], [0.85, 1.396, 18.264], [4.711, 3.225, 17.873], [5.454, 2.537, 15.973], [4.918, 6.777, 19.955], [10.221, 5.025, 21.905], [4.918, 3.277, 19.956], [2.198, 3.278, 20.143], [10.221, 8.522, 21.907], [8.17, 3.306, 16.172], [8.818, 7.239, 16.166], [3.598, 8.29, 18.079], [3.526, 5.099, 17.819], [7.441, 8.629, 16.775], [0.764, 4.998, 18.288], [7.447, 6.78, 20.155], [7.241, 1.524, 16.597], [7.74, 5.394, 15.807], [3.209, 4.55, 14.754], [6.1, 10.223, 16.405], [3.118, 3.047, 16.576], [0.635, 3.286, 16.303], [10.068, 9.966, 14.215], [8.582, 10.337, 16.058], [4.376, 2.417, 13.124], [6.353, 6.932, 16.357], [4.758, 5.652, 12.832], [3.291, 10.076, 16.38], [6.431, 3.722, 12.796], [3.989, 2.91, 14.902], [4.479, 5.769, 14.584]]}, "structure_after_r2SCAN": {"cell_angstrom": [10.5, 10.5, 27.0], "elements": "Si O Si Si Si O O O O Si O O Si O O O O O Si O O Si O O Si Si O Si O Si O O O O Si O O Si O Si O O O Si Si O Si Si Si O Si O O O Si O O O O O O O O Si O O O O O Si O O Hf O Hf O O O O O O Hf O O O Hf Hf O Hf O O Hf Hf Hf O O Hf O Hf O O Hf Hf Hf O Hf O O O Hf O O Hf Hf Hf O O O O O O Hf O O Hf O O O O O O O O O O Hf O O Hf Hf O O O O Ca O O O O O Ca Al Al", "tags": "000010011100010000011100110110011101101110000110110000111001101111001000221212122212212122222111211121122122221122122121122111222221111112111111111111111", "positions_angstrom": [[8.664, 9.329, 6.028], [10.185, 8.838, 5.967], [7.684, 6.596, 5.881], [7.259, 2.282, 8.307], [7.908, 8.53, 11.417], [2.057, 10.131, 5.949], [5.978, 1.662, 7.513], [2.586, 5.486, 11.279], [4.152, 7.538, 11.683], [2.793, 2.382, 8.861], [9.453, 3.037, 5.034], [3.985, 9.291, 7.424], [4.941, 5.082, 6.054], [10.298, 1.188, 10.76], [10.035, 4.465, 7.283], [1.264, 8.725, 8.013], [8.048, 9.364, 7.548], [1.68, 3.224, 8.08], [7.469, 8.053, 8.348], [4.136, 9.983, 12.531], [3.231, 7.679, 9.24], [3.418, 0.816, 13.081], [6.226, 5.941, 5.538], [8.746, 0.332, 5.418], [5.221, 4.393, 8.999], [4.128, 5.932, 11.512], [8.416, 2.32, 7.192], [8.654, 1.078, 10.967], [4.137, 3.214, 9.141], [5.539, 1.998, 5.967], [4.389, 0.881, 5.697], [10.467, 7.43, 14.005], [0.916, 7.377, 10.386], [7.866, 1.361, 9.524], [3.386, 0.126, 6.738], [2.266, 1.92, 10.296], [0.525, 4.904, 9.721], [2.026, 5.938, 5.902], [8.638, 9.978, 11.469], [4.896, 8.959, 11.566], [6.71, 3.702, 8.937], [6.88, 1.986, 5.045], [7.811, 8.13, 5.28], [4.512, 8.522, 8.725], [0.859, 4.606, 8.197], [8.032, 2.018, 12.067], [1.341, 0.766, 10.923], [1.22, 8.806, 6.391], [1.036, 5.846, 10.933], [5.094, 5.361, 10.298], [9.922, 4.499, 5.654], [8.8, 5.603, 5.259], [1.813, 5.718, 7.502], [5.887, 7.891, 8.207], [9.571, 6.392, 13.196], [8.558, 7.373, 12.304], [6.104, 4.182, 14.796], [4.932, 5.23, 7.658], [3.539, 5.602, 5.436], [1.731, 9.813, 10.299], [1.87, 0.754, 12.477], [0.9, 5.006, 5.138], [4.88, 9.464, 10.014], [1.772, 8.403, 9.493], [7.906, 8.03, 9.876], [6.424, 8.772, 12.015], [4.967, 3.49, 5.743], [1.839, 7.519, 5.648], [3.117, 0.898, 14.668], [8.409, 1.913, 5.62], [7.998, 6.759, 7.496], [3.024, 1.074, 7.982], [6.628, 4.261, 20.381], [7.74, 2.511, 20.09], [4.985, 9.426, 17.799], [10.461, 9.509, 19.893], [1.165, 7.811, 18.176], [8.07, 0.762, 21.904], [4.009, 6.349, 15.795], [5.261, 0.759, 21.856], [10.46, 2.504, 19.888], [3.964, 9.508, 21.479], [9.072, 4.436, 17.59], [2.492, 9.508, 20.087], [7.741, 9.513, 20.091], [2.516, 7.682, 16.606], [1.376, 0.758, 20.37], [6.281, 4.171, 18.174], [1.378, 7.758, 20.372], [2.819, 7.76, 21.902], [2.819, 0.761, 21.895], [9.216, 2.509, 21.477], [1.378, 4.257, 20.37], [10.028, 2.647, 17.69], [6.395, 7.772, 18.272], [9.078, 0.81, 17.895], [6.629, 7.763, 20.379], [0.041, 5.584, 12.146], [10.298, 6.092, 17.727], [1.333, 5.963, 16.328], [5.212, 9.511, 19.896], [5.148, 5.949, 17.739], [2.239, 4.115, 16.513], [9.215, 9.511, 21.479], [8.072, 4.26, 21.906], [2.461, 0.594, 16.685], [10.513, 0.76, 21.849], [5.262, 4.26, 21.855], [2.49, 6.008, 20.088], [6.625, 0.762, 20.38], [9.118, 7.918, 18.127], [1.086, 9.47, 16.142], [3.964, 6.008, 21.48], [3.962, 2.508, 21.479], [10.256, 9.599, 17.752], [10.459, 6.008, 19.889], [5.262, 7.758, 21.852], [3.893, 0.629, 18.132], [2.819, 4.258, 21.901], [8.639, 5.22, 13.895], [6.433, 0.868, 18.237], [9.218, 6.009, 21.48], [8.072, 7.765, 21.906], [1.128, 0.654, 18.225], [5.019, 2.509, 17.836], [5.73, 1.81, 15.937], [5.211, 6.009, 19.896], [10.514, 4.257, 21.845], [5.211, 2.509, 19.897], [2.491, 2.51, 20.084], [10.514, 7.754, 21.848], [8.438, 2.576, 16.066], [9.065, 6.43, 16.134], [3.869, 7.608, 18.063], [3.794, 4.428, 17.787], [7.727, 7.887, 16.699], [1.016, 4.239, 18.243], [7.74, 6.012, 20.096], [7.517, 0.79, 16.527], [7.93, 4.676, 15.741], [3.398, 3.954, 14.755], [6.391, 9.486, 16.337], [3.424, 2.39, 16.577], [0.923, 2.515, 16.271], [10.353, 9.503, 14.245], [8.874, 9.618, 16.003], [4.512, 2.045, 13.071], [6.604, 6.19, 16.305], [4.813, 5.346, 12.835], [3.582, 9.388, 16.313], [6.511, 3.459, 12.656], [4.309, 2.37, 14.906], [4.638, 5.193, 14.579]]}, "run_times": ["melt and quench of 2 cells with the learned potential PET-MAD, 64 runs (153 atoms): 3,004 to 7,152 s each on 4 vCPUs (AMD EPYC).", "r²SCAN relaxation, 128 runs (153 atoms): 80 to 699 s each on 16 vCPUs (AMD EPYC, Intel Xeon).", "HSE06 single point, 4 runs (153 atoms): 375 to 753 s each on 16 vCPUs (AMD EPYC, Intel Xeon)."]}